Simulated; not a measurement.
{"material": "amorphous Al₇₂Sr₁₇Si₁₁ oxynitride with 23% N", "family": "silicate glasses and oxynitrides", "design": {"base": "Al", "second": "Si", "second_percent": 11, "third": "Sr", "third_percent": 17, "fourth": null, "fourth_percent": 0, "nitrogen": 23}, "nominal_atomic_percent": {"Al": 31.06, "N": 13.08, "O": 43.79, "Si": 4.74, "Sr": 7.33}, "method": "One cell of this glass, which learned potentials quenched from the melt and DFT then relaxed. One cell's values scatter about the glass's. Springs kept the hot anions from pairing. So fast a quench leaves more disorder than a real glass has, and the composition may really crystallise or unmix. VASP then calculated the cells in r²SCAN+rVV10 at one k-point, without spin. A cell counts as relaxed if no force is over 0.15 eV/Å. A learned potential proposes how the ions follow a strain or a field, and directions in which it slides are pinned. That can leave one cell's modulus a fifth too high. The moduli are Voigt's averages, an upper bound. Neighbours are counted within 1.32 times the cation's usual distance to its three nearest anions, and their means are over the cations. The mean bond length averages each kind of bond's median. The formation energy is from the elements' crystals and molecules, whose runs had their own cutoff and k-meshes, with no correction. The electrons' responses are plain r²SCAN's. The spectrum is of independent electrons on a finer mesh, with the empty bands raised by HSE06's shift. Tauc's line is fitted where α is 30,000 to 200,000 per cm, and no gap is given where it ends well below the cells' lowest transitions. The index is at 633 nm, from ε∞ in a finite field, with that spectrum's dispersion.", "check_against_measurements": {"summary": "Against measurements on dense films and bulk glasses of oxides and oxynitrides, this method's mean error, and its root-mean-square error in a change, were: density 1% low and 5% (45 cases); Young's modulus 18% low and 21% (29 cases); index 1% high and 3% (34 cases); dielectric constant κ 3% low and 37% (76 cases); Tauc gap 13% low and 23% (31 cases, and 1 with no value). Over amorphous materials of all sorts, they were 1% high and 2% for 50 bond lengths, and 1% high and 13% for 53 coordination numbers. No formation energy or thermal conductivity was compared.", "properties": {"density": {"bar": "met", "least_change_taken_as_resolved": "12%"}, "Young's modulus": {"bar": "missed, with an error in a change of 21% (23% among films), against a bar of 11% and 64% for predicting no change", "least_change_taken_as_resolved": "26%"}, "refractive index": {"bar": "missed, with an error in a change of 4.1% among films, against a bar of 3.5% and 19% for predicting no change", "least_change_taken_as_resolved": "7%"}, "dielectric constant κ": {"bar": "missed, with an error in a change of 37% (45% among films), against a bar of 15% and 90% for predicting no change", "least_change_taken_as_resolved": "57%"}, "Tauc gap": {"bar": "missed, with an error in a change of 23%, against a bar of 9% and 39% for predicting no change", "least_change_taken_as_resolved": "26%"}, "mean bond length": {"bar": "missed, with an error in a change of 2.7% among films, against a bar of 2% and 22% for predicting no change", "least_change_taken_as_resolved": "4%"}, "mean coordination number": {"bar": "missed, with an error in a change of 13% (15% among films), against a bar of 10% and 69% for predicting no change", "least_change_taken_as_resolved": "17%"}}}, "atoms_in_the_cell": {"Al": 31, "N": 13, "O": 44, "Si": 5, "Sr": 7}, "density_g_per_cm3": 3.27, "youngs_modulus_gpa": 128.967, "mean_coordination": 4.651, "mean_bond_length_angstrom": 2.02, "formation_energy_ev_per_atom": -2.764, "static_dielectric_constant": 9.478, "refractive_index": 1.748, "tauc_gap_ev": 4.925, "bulk_modulus_gpa": 98.888, "shear_modulus_gpa": 50.274, "electronic_dielectric_constant": 2.989, "hse06_gap_between_levels_at_gamma_ev": 4.081, "failures": [], "structure_from_the_learned_potential": {"cubic_cell_side_angstrom": 10.813, "positions_angstrom": {"Al": [[3.052, 1.641, 3.797], [9.838, 4.638, 9.204], [9.493, 9.076, 6.815], [8.862, 10.805, 4.191], [2.621, 9.972, 2.367], [7.29, 5.118, 9.915], [0.076, 0.822, 8.345], [8.354, 2.45, 4.511], [4.69, 6.354, 9.457], [0.027, 0.9, 2.758], [5.745, 5.179, 1.66], [6.037, 8.248, 0.502], [10.56, 8.788, 9.258], [5.755, 1.011, 4.069], [7.721, 7.843, 2.354], [10.537, 2.686, 5.744], [4.049, 3.953, 10.509], [4.04, 0.239, 6.392], [10.12, 6.65, 7.279], [9.977, 6.137, 0.855], [6.916, 10.464, 6.723], [7.868, 4.548, 6.808], [10.097, 2.187, 10.766], [1.43, 6.211, 9.542], [8.17, 2.229, 8.005], [10.466, 9.071, 1.56], [4.458, 9.017, 4.917], [1.99, 1.165, 0.104], [4.575, 6.141, 6.41], [5.308, 1.469, 8.946], [6.493, 6.394, 4.657]], "N": [[8.686, 2.921, 6.257], [9.117, 7.973, 8.297], [0.297, 5.52, 8.281], [3.642, 4.737, 5.499], [8.109, 4.014, 8.643], [9.751, 10.232, 2.728], [5.507, 10.545, 5.387], [6.838, 1.023, 8.031], [3.221, 2.426, 0.498], [10.087, 1.711, 4.216], [8.572, 10.242, 5.866], [4.481, 1.057, 2.744], [6.212, 5.111, 6.029]], "O": [[1.294, 7.967, 9.267], [8.074, 3.791, 3.476], [7.481, 1.073, 3.783], [8.944, 5.806, 6.301], [9.477, 1.467, 9.234], [1.752, 0.476, 3.24], [3.239, 9.439, 6.194], [0.883, 4.044, 5.529], [7.795, 7.224, 3.952], [10.621, 7.916, 6.053], [6.778, 9.226, 1.81], [4.537, 3.055, 9.008], [0.851, 6.21, 0.459], [0.498, 1.461, 1.078], [10.113, 9.564, 10.73], [5.513, 2.658, 4.752], [4.059, 0.538, 8.088], [4.514, 7.768, 10.585], [5.467, 0.949, 10.778], [8.938, 5.783, 10.338], [0.502, 1.678, 6.922], [1.451, 0.933, 9.343], [0.001, 3.639, 10.276], [8.847, 2.36, 1.181], [4.117, 6.848, 7.885], [7.225, 4.322, 1.067], [4.049, 4.826, 1.411], [1.353, 8.862, 1.898], [6.646, 8.866, 7.504], [2.432, 3.229, 3.586], [1.681, 5.692, 3.62], [6.506, 6.799, 1.461], [5.546, 5.032, 10.327], [10.734, 9.969, 7.871], [3.101, 10.699, 0.779], [7.151, 8.815, 10.084], [5.095, 7.383, 5.188], [3.027, 5.35, 9.765], [9.441, 7.551, 1.792], [3.658, 8.974, 3.343], [9.798, 4.773, 1.957], [5.672, 5.158, 3.535], [6.686, 6.596, 8.934], [3.004, 1.335, 5.523]], "Si": [[5.209, 4.206, 4.896], [2.167, 4.495, 4.593], [7.419, 8.053, 8.66], [4.275, 1.199, 1.068], [8.488, 3.775, 1.928]], "Sr": [[1.52, 4.037, 1.508], [2.915, 6.982, 1.927], [2.507, 3.083, 7.611], [3.331, 9.129, 8.768], [7.821, 0.077, 0.396], [1.086, 10.259, 5.498], [10.089, 6.217, 4.225]]}}, "structure_relaxed_by_dft": {"cubic_cell_side_angstrom": 10.793, "positions_angstrom": {"Al": [[3.042, 1.642, 3.792], [9.82, 4.622, 9.178], [9.46, 9.047, 6.791], [8.848, 0.005, 4.172], [2.626, 9.952, 2.363], [7.276, 5.102, 9.903], [0.069, 0.809, 8.33], [8.326, 2.452, 4.504], [4.682, 6.347, 9.447], [0.036, 0.902, 2.756], [5.733, 5.168, 1.653], [6.024, 8.24, 0.515], [10.535, 8.766, 9.234], [5.746, 1.011, 4.055], [7.71, 7.842, 2.368], [10.505, 2.688, 5.738], [4.046, 3.94, 10.49], [4.034, 0.248, 6.383], [10.105, 6.629, 7.254], [9.959, 6.135, 0.847], [6.904, 10.442, 6.706], [7.841, 4.536, 6.805], [10.083, 2.175, 10.747], [1.429, 6.194, 9.515], [8.157, 2.216, 7.99], [10.451, 9.051, 1.557], [4.455, 9.001, 4.914], [1.991, 1.147, 0.101], [4.555, 6.132, 6.403], [5.306, 1.466, 8.931], [6.486, 6.38, 4.664]], "N": [[8.658, 2.912, 6.25], [9.093, 7.951, 8.278], [0.302, 5.496, 8.25], [3.623, 4.729, 5.486], [8.088, 3.994, 8.633], [9.742, 10.213, 2.725], [5.501, 10.526, 5.374], [6.828, 1.012, 8.014], [3.213, 2.421, 0.483], [10.062, 1.707, 4.212], [8.552, 10.218, 5.839], [4.473, 1.063, 2.736], [6.185, 5.097, 6.028]], "O": [[1.292, 7.949, 9.24], [8.068, 3.805, 3.479], [7.467, 1.078, 3.753], [8.911, 5.797, 6.289], [9.454, 1.454, 9.221], [1.756, 0.47, 3.235], [3.231, 9.429, 6.181], [0.86, 4.05, 5.502], [7.789, 7.215, 3.961], [10.604, 7.895, 6.034], [6.765, 9.223, 1.82], [4.546, 3.058, 8.986], [0.852, 6.205, 0.45], [0.502, 1.451, 1.075], [10.083, 9.54, 10.707], [5.51, 2.652, 4.745], [4.048, 0.542, 8.081], [4.502, 7.758, 10.579], [5.475, 0.962, 10.757], [8.922, 5.766, 10.316], [0.492, 1.694, 6.926], [1.447, 0.896, 9.325], [0.009, 3.623, 10.245], [8.841, 2.351, 1.187], [4.096, 6.838, 7.879], [7.217, 4.312, 1.06], [4.036, 4.802, 1.416], [1.357, 8.846, 1.887], [6.624, 8.85, 7.49], [2.419, 3.225, 3.568], [1.675, 5.695, 3.6], [6.497, 6.792, 1.472], [5.535, 5.031, 10.328], [10.704, 9.942, 7.845], [3.113, 10.674, 0.776], [7.128, 8.804, 10.069], [5.087, 7.372, 5.186], [3.018, 5.332, 9.751], [9.419, 7.538, 1.793], [3.663, 8.956, 3.337], [9.794, 4.765, 1.943], [5.664, 5.15, 3.528], [6.665, 6.578, 8.92], [3.0, 1.348, 5.519]], "Si": [[5.192, 4.199, 4.888], [2.157, 4.492, 4.577], [7.402, 8.036, 8.646], [4.272, 1.205, 1.062], [8.482, 3.771, 1.929]], "Sr": [[1.526, 4.038, 1.491], [2.919, 6.971, 1.915], [2.502, 3.089, 7.61], [3.317, 9.118, 8.751], [7.815, 0.079, 0.393], [1.072, 10.233, 5.498], [10.077, 6.185, 4.213]]}}, "run_times": ["melt and quench on the learned potential PET-MAD-S 1.6 (with VASP's single points, to correct its pressure), 6 runs (99 to 100 atoms): 2,549 to 2,767 s each on 4 vCPUs (Intel Xeon).", "r²SCAN+rVV10 relaxation in VASP, 6 runs (99 to 100 atoms): 208 to 716 s each on 16 vCPUs (AMD EPYC, Intel Xeon).", "r²SCAN response to a field in VASP, 4 runs (99 to 100 atoms): 747 to 1,230 s each on 16 vCPUs (AMD EPYC, Intel Xeon).", "r²SCAN+rVV10 force constants in VASP, 4 runs (99 to 100 atoms): 644 to 1,065 s each on 16 vCPUs (AMD EPYC, Intel Xeon).", "r²SCAN+rVV10 elastic constants in VASP, 6 runs (99 to 100 atoms): 585 to 1,150 s each on 16 vCPUs (AMD EPYC, Intel Xeon).", "HSE06 levels in VASP, 4 runs (99 to 100 atoms): 82 to 173 s each on 16 vCPUs (AMD EPYC, Intel Xeon).", "r²SCAN optical spectrum in VASP, 4 runs (99 to 100 atoms): 293 to 633 s each on 16 vCPUs (AMD EPYC, Intel Xeon)."]}